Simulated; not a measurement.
{"step": "Al(N(CH3)2)(C2H5)* → Al(C2H5)* + N(CH3)2*", "face": "Al₃Ti(110)", "about": "Part of a network of reactions for the thermal atomic layer deposition of Al3Ti on itself. The slab was cut from the crystal at rev-vdW-DF2's lattice (a = 3.833, c = 8.610 Å), and is 8.1 Å thick, with its lowest 57% of atoms held and Al outermost. In rev-vdW-DF2 it had the lowest surface energy of 23 endings of 9 low-index faces that aren't polar, each in its smallest cell, at chemical potentials midway between those of the film's equilibria with its two neighbouring solids. In rev-vdW-DF2's tests of this slab with Cl, CO and an adatom, a finer k-mesh than the energies' moved an energy of adsorption by up to 0.03 eV (1.9%), a wider cell (where the site was the same) by 0.007 eV (0.5%), and more held layers by 0.07 eV (4.5%), where the percentages are of those energies' mean size.", "method": "Plane-wave PAW DFT in our DFT code. rev-vdW-DF2 made the structures and vibrations, from starts that learned potentials proposed, and r²SCAN+rVV10, optB88-vdW and RPBE are single points on those structures. optB88-vdW is close kin to rev-vdW-DF2, so their agreement shows little, and RPBE has no dispersion, so it binds large fragments too weakly. A star marks what is adsorbed. Each fragment is alone in its cell on a clean face, where a film that grows is crowded and rough. Energies are electronic, with no zero-point energy unless they say so. The slab is Al66Ti18, with its lowest 48 atoms held, in a cell of 1.40 nm² by 25 Å, with a dipole correction. Its k-mesh is 2×2 shifted for structures and 3×3 shifted for energies, which are extrapolated from a Gaussian smearing of 0.2 eV. Each energy had a search for lower electronic states. rev-vdW-DF2's also tested for a magnet, and the other methods have spin only where it found one. Wavenumbers are with the slab held still, so by the reduced mass the stretch of a bond to one of its atoms is too low, by up to about half where that atom is much the lighter. Reactants and products are each at their lowest found, and apart, from runs that aren't among those timed here. Atoms count as bonded within 1.22 times the sum of their covalent radii plus 0.1 Å, and hollows of different stacking aren't told apart.", "search": "The learned potential PET-MAD began 18 scans and 40 guesses with the bonds half made, and refined the lowest, which it also tried at 24 other places. Another learned potential climbed from 32 copies of the lowest tops. DFT tried 4 of the lowest paths, and a lower one may exist. Moves between sites and conformers are taken to be faster than the step. One calculator jumped between all these structures, which is the likely cause of any warning on its trajectory's energy.", "known_errors": ["Against 15 barriers of small molecules on Ru, Rh, Ir and NiAl, derived from measurements (three are those of functionals that match molecular beams, one of them RPBE), the mean absolute error was 0.41 eV (46% of the mean size) in rev-vdW-DF2, 0.50 (55%) in r²SCAN+rVV10, 0.35 (39%) in optB88-vdW and 0.16 (18%) in RPBE. On average rev-vdW-DF2 put the 7 from the gas 0.56 eV (77%) too low, the 5 splittings on the surface 0.29 eV (31%) too low and the 3 recombinations 0.28 eV (22%) too high. In rev-vdW-DF2, 29 differences between them of over 0.2 eV (0.87 on average) were 58% off, and 86% had the right sign. So rev-vdW-DF2 missed our pass mark (0.2 eV and 25%, with differences under 50% off and 85% right in sign). RPBE met it. Trends between faces are barely tested. No measured case had a halogen, a precursor or a large ligand, or was on Mo or a silicide.", "In all 26 whole reactions that were checked against tabulated enthalpies (of metal halides, carbonyls and RuO₄), all four methods put the way from the gaseous precursor to the film too far uphill, by a mean 1.6 to 1.9 eV a molecule (47% to 57% of the mean size). Their spread doesn't show this error, and how it's shared among the steps is unknown.", "A random 162 steps were searched again on PET-MAD alone, about three times as hard and from another seed. In rev-vdW-DF2 its top was over 0.1 eV lower (about 14% of a typical barrier) in 24, and that much higher in 11. Only 10 of the lower ones were converged saddles that lead to the products, and those were at most 0.5 eV lower.", "As a test of the program alone, VASP made r²SCAN+rVV10 single points on the same structures for 1099 steps of smaller fragments without spin. Its barriers differed from our DFT code's by a mean 0.004 eV (0.6% of their mean size), and by at most 0.03."], "outcome": "The top is a saddle that was converged on DFT's forces, with a negative curvature along its mode. DFT relaxations from its two sides gave the structures before and after it. Those could stop at 0.05 eV/Å, so either may be a shelf and no true minimum.", "top_above_the_reactants_eV": {"rev-vdW-DF2": 0.78, "r²SCAN+rVV10": 0.85, "optB88-vdW": 0.79, "RPBE": 0.69, "range": "0.16 eV, 21% of their mean size (0.07 eV without RPBE)"}, "reaction_energy_eV": {"rev-vdW-DF2": 0.25, "r²SCAN+rVV10": 0.26, "optB88-vdW": 0.28, "RPBE": 0.11, "range": "0.17 eV, 76% of their mean size (0.03 eV without RPBE)", "signs": "agree"}, "rates": {"about": "By transition-state theory, at kT/h over the highest in free energy of the top and the two sides, with no tunnelling, diffusion or count of equivalent paths. Where two fragments meet, a constant is per site, and is to be multiplied by both coverages. The adsorbate's atoms vibrate harmonically on a rigid slab, with imaginary modes and those under 50 cm⁻¹ raised to that, which understates the entropy of what is loosely bound.", "°C": [200, 300, 400], "forward": {"rev-vdW-DF2_zero_point_change_to_the_top_eV": -0.04, "rev-vdW-DF2_prefactor_over_the_top_at_300_°C_per_s": "2.5e+13", "log10_rate_constant_per_s": {"rev-vdW-DF2": [5.4, 6.9, 7.9], "r²SCAN+rVV10": [4.7, 6.3, 7.4], "optB88-vdW": [5.4, 6.8, 7.8], "RPBE": [6.5, 7.7, 8.6], "range": [1.8, 1.4, 1.2], "range_without_RPBE": [0.7, 0.6, 0.5]}}, "backward": {"rev-vdW-DF2_zero_point_change_to_the_top_eV": -0.03, "rev-vdW-DF2_prefactor_over_the_top_at_300_°C_per_s": "5.4e+12", "log10_rate_constant_per_s": {"rev-vdW-DF2": [7.4, 8.3, 9.0], "r²SCAN+rVV10": [6.8, 7.8, 8.6], "optB88-vdW": [7.6, 8.5, 9.2], "RPBE": [6.9, 7.9, 8.7], "range": [0.8, 0.7, 0.6], "range_without_RPBE": [0.8, 0.7, 0.6]}}}, "in_rev-vdW-DF2": {"apart": {"Al(N(CH3)2)(C2H5)*": "Al to 4 Al and 1 Ti; N to 1 Al", "Al(C2H5)*": "Al to 4 Al and 1 Ti", "N(CH3)2*": "N to 2 Al"}, "along_the_path": {"before": {"eV_against_the_top_on_the_structures_mesh": -0.73, "parting_Al1–N13_Å": 2.0, "bonded": "Al to 4 Al and 1 Ti; N to 1 Al"}, "top": {"eV_against_the_top_on_the_structures_mesh": 0.0, "parting_Al1–N13_Å": 3.07, "bonded": "Al to 4 Al and 1 Ti; N to 1 Al"}, "after": {"eV_against_the_top_on_the_structures_mesh": -0.55, "parting_Al1–N13_Å": 3.87, "bonded": "Al to 4 Al and 1 Ti; N to 2 Al"}}, "at_the_top": {"bonds_to_the_slab_Å": {"Al1–Ti(s)": [2.59], "Al1–Al(s)": [2.77, 2.83, 2.93, 3.08], "N13–Al(s)": [1.88]}, "own_bonds_Å": {"Al1–C2": 1.99, "C2–C5": 1.54, "C9–N13": 1.46, "N13–C14": 1.46}, "bader_charge_e": -0.81, "bader_charges_e": {"Al1": 0.67, "C2": -0.66, "C5": 0.03, "C9": 0.33, "N13": -1.38, "C14": 0.33}, "work_function_eV": {"clean": 4.3, "with_it": 4.03}, "d_band_centre_of_the_bonded_atoms_when_clean_eV": 1.23, "largest_move_of_a_slab_atom_Å": 0.18, "wavenumbers_cm-1": "117i 55 58 72 83 97 110 130 163 194 214 221 227 257 261 273 483 585 589 897 930 932 976 1040 1066 1109 1137 1159 1209 1223 1361 1385 1392 1406 1410 1420 1438 1440 1449 1460 2852 2858 2884 2893 2915 2919 2951 2958 2973 2975 2979", "structure_Å": "Al1 0.00 0.00 1.28; C2 -0.53 0.04 3.19; H3 -0.16 -0.88 3.67; H4 0.00 0.87 3.69; C5 -2.05 0.18 3.41; H6 -2.44 1.12 2.98; H7 -2.60 -0.64 2.94; H8 -2.31 0.19 4.48; C9 2.12 -3.14 2.83; H10 1.72 -3.99 2.26; H11 1.45 -2.94 3.69; H12 3.10 -3.45 3.25; N13 2.25 -1.96 1.98; C14 2.86 -0.85 2.70; H15 2.96 0.03 2.05; H16 3.87 -1.10 3.07; H17 2.26 -0.57 3.59; Ti(s) 0.36 0.04 -1.28; Al(s) 1.74 2.20 -0.01; Al(s) -1.05 -2.19 -0.05; Al(s) -1.04 2.27 -0.04; Al(s) 1.76 -2.07 0.18"}}, "run_times": ["a search for a fragment's poses with the learned potential PET-MAD (101 atoms): 971 s on 16 vCPUs (Intel Xeon).", "a search for a step's saddles with the learned potential PET-MAD (101 atoms): 807 s on 16 vCPUs (AMD EPYC).", "rev-vdW-DF2 search for a saddle and its ends in our DFT code, with the learned potential PET-MAD choosing the steps, 2 runs (101 atoms): 500 to 1,048 s each on 16 vCPUs (AMD EPYC, Intel Xeon).", "rev-vdW-DF2 relaxation of a slab in our DFT code (84 atoms): 22 s on 16 vCPUs (AMD EPYC).", "rev-vdW-DF2 single point on a slab in our DFT code, with a search for lower electronic states, 3 runs (84 to 101 atoms): 16 to 587 s each on 16 vCPUs (AMD EPYC, Intel Xeon).", "r²SCAN+rVV10 single point on a slab in our DFT code, with a search for lower electronic states, 2 runs (84 to 101 atoms): 87 to 111 s each on 16 vCPUs (AMD EPYC).", "optB88-vdW single point on a slab in our DFT code, with a search for lower electronic states, 2 runs (84 to 101 atoms): 23 to 139 s each on 16 vCPUs (AMD EPYC, Intel Xeon).", "RPBE single point on a slab in our DFT code, with a search for lower electronic states, 2 runs (84 to 101 atoms): 21 to 75 s each on 16 vCPUs (AMD EPYC, Intel Xeon).", "searches for saddles and their ends with a learned potential, and not DFT (101 atoms): 48 s on one shared H100.", "rev-vdW-DF2 force constants of an adsorbate by finite differences in our DFT code, 3 runs (101 atoms): 408 to 1,186 s each on 16 vCPUs (AMD EPYC, Intel Xeon)."]}